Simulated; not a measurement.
{"formula": "Ca2Au4Al3Sn", "space_group": "P-4m2", "property": "relaxed structure and formation energy", "method": {"name": "r²SCAN", "program": "our DFT code", "known_error": "On alloys and other crystals with few anions or none in our tests, it missed measured formation enthalpies by 0.05 eV per atom and volumes by 1.5% on average. Its competing phases and elements may have used any of our builds. Put on one zero, their energies agreed within 0.13 meV per atom in nine of ten, but about one magnetic run in fifty ended in another state."}, "notes": ["A learned potential took the relaxation's first steps, and DFT finished it. No distortion of lower symmetry was looked for, except any that an order of spins or orbitals brings, so the crystal may be unstable against one.", "The values with spin–orbit coupling rest on a further run, with no atom moved. All the others leave it out. In our tests on six compounds, our DFT code and VASP differed by 0.01 eV per atom on average in the coupling's effect on the formation energy.", "The hull is built from a list of measured and predicted phases of these elements, in the same method. Most of those were relaxed by a learned potential and then loosely by DFT, which in a few left the potential's cell as it was.", "In our tests the cohesive energies of 22 transition metals missed by 0.4 eV per atom on average, and a compound carries its elements' errors in proportion.", "The states at the Fermi level are averaged over about 0.1 eV.", "A label such as Au1 counts that element's sites, in the structure's order.", "The formation energy is relative to fcc Ca, fcc Au, fcc Al and grey Sn.", "Our list of phases has no other structure of this formula, so none was compared.", "r²SCAN puts grey tin, the reference for Sn, about 0.1 eV per atom too far below white tin, the metal (against the real difference in Mehl et al., arXiv:2010.07168). So a metal's formation energy can be about 0.1 eV too high for each Sn atom, as our fit to measured intermetallics also finds, with a wide scatter. That changes its energy above the hull only where elemental Sn is a competing phase."], "structure": {"cell": {"a": 4.393, "c": 10.874}, "sites": [["Ca", "2g", 0, 0.5, 0.2423], ["Au", "1a", 0, 0, 0], ["Au", "1b", 0.5, 0.5, 0], ["Au", "2g", 0, 0.5, 0.6497], ["Al", "1c", 0.5, 0.5, 0.5], ["Al", "2g", 0, 0.5, 0.878], ["Sn", "1d", 0, 0, 0.5]], "relaxed_in": "r²SCAN", "before_relaxation": {"source": "a calculated one from the Alexandria database", "space_group": "P-4m2", "cell": {"a": 4.42, "c": 11.01}, "sites": [["Ca", "2g", 0, 0.5, 0.2399], ["Au", "1a", 0, 0, 0], ["Au", "1b", 0.5, 0.5, 0], ["Au", "2g", 0, 0.5, 0.6513], ["Al", "1c", 0.5, 0.5, 0.5], ["Al", "2g", 0, 0.5, 0.8781], ["Sn", "1d", 0, 0, 0.5]]}}, "values": {"formation_energy_eV_per_atom": -0.636, "energy_above_hull_meV_per_atom": 49, "cohesive_energy_eV_per_atom": 3.82, "band_gap_eV": 0.0, "states_at_fermi_level_per_eV_per_atom": 0.38, "unenhanced_sommerfeld_coefficient_mJ_per_K2_per_mol_of_atoms": 0.89, "density_g_per_cm3": 8.45, "volume_Å3_per_atom": 20.98, "magnetic_order": "none", "formation_energy_with_spin_orbit_eV_per_atom": -0.661, "band_gap_with_spin_orbit_eV": 0.0, "states_at_fermi_level_with_spin_orbit_per_eV_per_atom": 0.37, "dimensions_of_bonding": 3, "is_polar": false, "nearest_neighbours_Å": {"Au–Al": 2.48, "Au–Sn": 2.73, "Ca–Au": 3.32}, "neighbours": {"Ca": "8 Au (4 at 3.32 and 4 at 3.43 Å), 6 Al (4 at 3.37 and 2 at 3.56 Å) and 2 Sn at 3.56 Å", "Au1 and Au2": "4 Al at 2.57 Å, 4 Au at 3.11 Å and 4 Ca at 3.43 Å [distorted cuboctahedron]", "Au3": "3 Al (1 at 2.48 and 2 at 2.73 Å), 2 Sn at 2.73 Å and 4 Ca at 3.32 Å", "Al1": "4 Au at 2.73 Å, 4 Sn at 3.11 Å and 4 Ca at 3.56 Å [distorted cuboctahedron]", "Al2": "5 Au (1 at 2.48 and 4 at 2.57 Å) and 4 Ca at 3.37 Å", "Sn": "4 Au at 2.73 Å, 4 Al at 3.11 Å and 4 Ca at 3.56 Å [distorted cuboctahedron]"}, "lowest_mixture_of_other_formulas": [{"formula": "Ca4Au9Al13", "space_group": "P-6m2", "share_of_atoms": 0.3, "formation_energy_eV_per_atom": -0.639, "structure_is_by_analogy": true}, {"formula": "CaAuSn", "space_group": "Pnma", "share_of_atoms": 0.3, "formation_energy_eV_per_atom": -0.802, "structure_is_from": "the Materials Project"}, {"formula": "Ca2Au6Al3", "space_group": "R-3c", "share_of_atoms": 0.296, "formation_energy_eV_per_atom": -0.683, "structure_is_from": "OQMD"}, {"formula": "AuAl2", "space_group": "Fm-3m", "share_of_atoms": 0.104, "formation_energy_eV_per_atom": -0.483, "structure_is_from": "the Materials Project"}], "energy_above_that_mixture_meV_per_atom": 49}, "notes_on_the_results": {"notes": ["No lower state came from starting with parallel spins."]}, "run_times": {"relaxation_and_ground_state": ["The learned potential PET-MAD, first guess at the structure, which DFT may not use (10 atoms): 16 s on 4 vCPUs (AMD EPYC).", "Our DFT code, r²SCAN single point, 5 runs (10 atoms): from 10 s (144 k-points, light settings) to 21 s (432 k-points) on 4 vCPUs (AMD EPYC), summing to 76 s.", "Our DFT code, r²SCAN relaxation, 2 runs (10 atoms): 13 s (196 k-points, 6 steps) and 16 s (432 k-points, 5 steps) on 16 vCPUs (AMD EPYC).", "Our DFT code, r²SCAN single point with band energies (10 atoms, 256 k-points, bands at 121 k-points): 14 s on 16 vCPUs (AMD EPYC).", "Our DFT code, r²SCAN single point with density of states (10 atoms, 147 k-points, 1,176-point k-mesh for the density of states): 10 s on 16 vCPUs (AMD EPYC).", "Our DFT code, r²SCAN+SOC single point with density of states (10 atoms, 147 k-points, 1,176-point k-mesh for the density of states): 45 s on 16 vCPUs (AMD EPYC).", "Together these used 32 vCPU-minutes."]}}